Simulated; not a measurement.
{"formula": "CeGa2", "space_group": "P6/mmm", "property": "surface energy and work function", "of": {"face": "(1 0 -1 0)", "termination": "Ga, with Ce at 1.23 Å beneath it as cut"}, "method": {"name": "r²SCAN on a slab", "program": "dft", "known_error": "In our r²SCAN tests on four faces of Fe and Ni, work functions were 0.25 to 1.0 eV too low, and Fe's mean surface energy matched measurement; other magnets' are untested."}, "notes": ["The slab was started in the crystal's magnetic order, and no other was tried at the face.", "Its f electrons can settle in other orbitals than the crystal's, which isn't checked directly. In our tests that moved a metal's surface energy by about 0.1 J/m², and made an oxide's far too high.", "The surface stress is rough: in our test on one face of a metal, it went from 0.8 to 1.9 N/m with the mesh and the thickness.", "The moments are sizes, for each element's outermost atoms, however deep those lie. Each is within a sphere whose radius is about 0.4 of its atom's shortest bond, so a change in that bond at the face changes the value by that alone.", "The cut breaks 21.7 Ce–Ga (3.28 Å) and 10.8 Ga–Ga (2.46 Å) bonds per nm², for the two new faces together.", "The slab is bare and stoichiometric. A learned potential (PET-OMat) chose its cut and starting positions, from which r²SCAN relaxed it. A reconstruction may have been missed, and no other thickness was tried.", "The remaining notes are on the crystal's structure and ground state.", "A real form can lie above another if it is made at high pressure or temperature. DFT can also misrank two forms, as r²SCAN puts rutile above anatase, and hcp Co above bcc.", "r²SCAN leaves the 4f electron of trivalent Ce at the Fermi level, which can make an insulator a metal. A partly filled 4f shell has several states in r²SCAN, and a calculation can end in one that is up to 0.1 eV per atom above the lowest.", "r²SCAN can give a metal moments that are too large, or that the real one lacks, and can choose the wrong order."], "values": {"surface_energy_J_per_m2": 1.53, "work_function_eV": 4.63, "tensile_surface_stress_averaged_over_directions_N_per_m": 1.6, "outer_atoms_move_out_from_slab_middle_A": {"Ga": 0.09}, "moment_within_spheres_of_topmost_atoms_μB": {"Ce": 1.06}, "their_moment_within_spheres_in_the_crystal_μB": {"Ce": 0.94}}, "structure": {"cell": {"a": 4.254, "c": 4.334}, "sites": [["Ce", "1a", 0, 0, 0], ["Ga", "2d", "1/3", "2/3", 0.5]], "relaxed_in": "r²SCAN", "starting_structure": "a calculated one from the Materials Project", "slab": {"atoms": 12, "thickness_A": 14.7, "surface_cell": {"a": 4.33, "b": 4.25, "gamma": 90.0}}}, "ground_state": {"method": "r²SCAN", "program": "dft", "energy_above_hull_meV_per_atom": 11, "magnetic_order": "ferromagnetic"}, "notes_on_the_results": {"notes": ["Another cut of this face gives 1.35 J/m².", "The remaining notes are on the crystal's structure and ground state.", "The crystal lies 11 meV per atom above another structure of this formula, one built by analogy with a form of ThGa₂, in space group I4_1/amd."]}, "run_times": {"this_property": ["The learned potential PET-OMat, first guess at the structure, which DFT may not use (3 atoms): 13 s on 4 vCPUs (AMD EPYC).", "The learned potential PET-OMat, screening and relaxations of candidate slabs, 3 runs (at most 96 atoms): from 40 s (1 face) to 1.9 min (12 faces) on 16 vCPUs (AMD EPYC), summing to 3.3 min.", "r²SCAN relaxation in a fixed cell, with its SCF unconverged (12 atoms, 81 k-points, spin-polarised, cell with vacuum): 25 min on 4 vCPUs (Intel Xeon Platinum 8259CL).", "r²SCAN relaxation in a fixed cell (12 atoms, 81 k-points, spin-polarised, cell with vacuum, 5 steps): 2.5 min on one H100 GPU.", "r²SCAN relaxation in a fixed cell, 3 runs (spin-polarised, cell with vacuum): from 2.4 min (12 atoms, 81 k-points, 5 steps) to 23 min (24 atoms, 45 k-points, 8 steps) on 16 vCPUs (AMD EPYC), summing to 29 min.", "r²SCAN single point, 6 runs (spin-polarised): from 2.6 min (6 atoms, 1,638 k-points) to 13 min (24 atoms, 91 k-points, cell with vacuum) on 16 vCPUs, summing to 45 min.", "r²SCAN single point, 2 runs (3 atoms, spin-polarised): 48 s (2,535 k-points) and 4.3 min (3,042 k-points) on 4 vCPUs (AMD EPYC).", "Together these used 23 vCPU-hours and 2.5 min of an H100.", "These runs were for 4 cuts of its faces together."]}}